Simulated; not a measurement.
{"formula": "Na2Sc2USe6", "space_group": "C2/m", "property": "Bader charges", "method": {"name": "r²SCAN+rVV10, with Bader's analysis of the density", "program": "our DFT code", "known_error": "In our tests on over 100 crystals, our DFT code's and VASP's mean charges of an element differed by 0.01 e in the median, and by about 0.3 e at most, in perchlorates, where our DFT code's match a calculation with all the electrons."}, "notes": ["A Bader charge is not an oxidation state: in a salt it's usually smaller, and in an alloy it also counts how the atoms share the space.", "Our own script averages the atoms' charges, and gives any maximum of the density on a bond between two like atoms of a non-metal or metalloid to those atoms.", "The values leave out spin–orbit coupling.", "The remaining notes are on the crystal's structure and ground state.", "A partly filled 5f shell has several states in r²SCAN, and a calculation can end in one that is up to 0.1 eV per atom above the lowest, with another gap and another ranking of the magnetic orders.", "The ground state's moments on uranium are the spins alone, without the orbital moments that spin–orbit coupling brings. The real moments on uranium, and their order, may be quite different, or they may vanish.", "r²SCAN puts the filled 5f levels of uranium too high and the empty ones too low, so the real gap may be much wider than r²SCAN's.", "r²SCAN+rVV10 can choose the wrong magnetic order, or give one to a crystal that really has none."], "caution": "The crystal's structure or ground state is in some doubt; see the notes after the results.", "structure": {"cell": {"a": 6.849, "b": 11.983, "c": 7.226, "beta": 108.3}, "sites": [["Na", "4g", 0, 0.1644, 0], ["Sc", "4h", 0, 0.3327, 0.5], ["U", "2c", 0, 0, 0.5], ["Se", "4i", 0.2718, 0, 0.2763], ["Se", "8j", 0.2447, 0.1727, 0.7234]], "relaxed_in": "r²SCAN+rVV10", "starting_structure": "a calculated one from the Alexandria database"}, "values": {"mean_charges_e": {"Na": 0.86, "Sc": 1.81, "U": 1.99, "Se": -1.22}, "mean_basin_volumes_Å3": {"Na": 9.5, "Sc": 10.8, "U": 20.4, "Se": 36.6}}, "ground_state": {"method": "r²SCAN+rVV10", "program": "our DFT code", "energy_above_hull_meV_per_atom": 22, "magnetic_order": "antiferromagnetic", "kind_of_order_is_decided_in_this_method": false}, "notes_on_the_results": {"notes": ["The remaining notes are on the crystal's structure and ground state.", "The magnetic order is undecided, since the lowest states are too close to rank with confidence.", "The gap depends on the order: in r²SCAN+rVV10 and on the same k-points, another state, with a net moment of 2.0 μB per formula unit, has a gap that is 0.16 eV narrower.", "In its magnetic order, a distortion strains the crystal by up to 0.3%, which is averaged out in the structure that is given."]}, "run_times": {"this_property": ["Our DFT code, r²SCAN+rVV10 single point with Bader charges (22 atoms, 80 k-points, spin-polarised): 16 min on 16 vCPUs (Intel Xeon)."]}}